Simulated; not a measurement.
{"formula": "BaBiCoO4", "space_group": "P-1", "property": "orbital make-up of the electronic states", "method": {"name": "r²SCAN+U (U = 2.3 eV on Co), with Löwdin's projections of the states", "program": "our DFT code", "known_error": "In our tests on eleven compounds of Cr to Ni, VASP's U, which acts on other orbitals than our DFT code's, gave the d states 1 to 9 points more of the valence edge, in one made the lowest empty state another band's, and moved the d states' centre up by up to 0.4 eV and the anion's p down by up to 0.6 in the five where those were compared, while another choice of orbitals often changes a share by 10 to 60% of itself."}, "notes": ["Our DFT code projects the states on free atoms' orbitals, made orthogonal by Löwdin's method, and our own script averages over energy, so counts and shares are approximate.", "A shell's centre is the mean energy of the middle 80% of its filled states, over all its element's atoms, and its marks are the means around their 10% and 90% points. Its count includes its share of the bonds, so a formally empty shell has one too.", "What a shell has below the lowest energy that is counted, as in the 2s bands of N, O and F, is left out, so its count can be short.", "Energies are from the valence-band top, and states are counted down to −12 eV, or −17 for Ba 5p and Bi 6s. A shell may have gaps between its marks, so its centre is a mean and needn't be a level. Weight in a distant band can pull a mark far out, and the centre too.", "The U lowers the filled states of the shell that it acts on and raises the empty ones, so these figures depend on its size.", "The shares of the highest filled and the lowest empty state are means over any states that are degenerate with them. Those within 0.3 eV can differ, since a flatter band nearby can outweigh that state.", "The rest of the states lies in shells that aren't named, such as most elements' outer s, or in no orbital, as between the atoms. Most metals' empty p shells aren't projected on, so their neighbours' counts and shares take in part of that weight.", "The empty d shell of Ba is projected on for the shares, and not for the counts.", "The d shell of Ba is wide enough to take in part of the neighbours' states, so its weight in the filled states can be too high.", "These states are calculated without spin–orbit coupling, which would split Ba 5p and Bi 6p.", "The remaining notes are on the crystal's structure and ground state.", "In our tests on oxides, the gap in r²SCAN with a U missed measured ones by 0.5 eV on average, and was about as often too wide as too narrow.", "r²SCAN+U can choose the wrong magnetic order, or give one to a crystal that really has none.", "With a U, an order of the d orbitals can distort a crystal far more than it really does."], "caution": "The crystal's structure or ground state is in some doubt; see the notes after the results.", "values": {"filled_shells": {"Ba 5p": {"electrons_per_atom": 5.9, "centre_eV": -10.96, "lower_mark_eV": -11.2, "upper_mark_eV": -10.2}, "Bi 6s": {"electrons_per_atom": 1.5, "centre_eV": -8.61, "lower_mark_eV": -10.0, "upper_mark_eV": -2.3}, "Bi 6p": {"electrons_per_atom": 1.6, "centre_eV": -3.29, "lower_mark_eV": -5.6, "upper_mark_eV": -1.1}, "Co 3d": {"electrons_per_atom": 6.9, "centre_eV": -4.06, "lower_mark_eV": -6.0, "upper_mark_eV": -0.8}, "O 2p": {"electrons_per_atom": 5.1, "centre_eV": -2.24, "lower_mark_eV": -5.0, "upper_mark_eV": -0.6}}, "shares_within_0.3_eV_of_the_valence_band_top_percent": {"O 2p": 75, "Co 3d": 19, "Bi 6p": 2, "Ba 5d": 1, "the rest": 3}, "shares_within_0.3_eV_of_the_conduction_band_bottom_percent": {"Co 3d": 69, "O 2p": 22, "Bi 6p": 3, "Ba 5d": 3, "the rest": 4}, "shares_of_the_highest_filled_state_percent": {"O 2p": 76, "Co 3d": 18, "Bi 6p": 1, "Ba 5d": 1, "the rest": 3}, "shares_of_the_lowest_empty_state_percent": {"Co 3d": 74, "O 2p": 19, "Ba 5d": 2, "Bi 6p": 2, "the rest": 2}}, "structure": {"cell": {"a": 5.491, "b": 6.892, "c": 7.671, "alpha": 65.92, "beta": 77.62, "gamma": 89.33}, "sites": [["Ba", "2i", 0.2457, 0.2387, 0.0244], ["Bi", "2i", 0.4058, 0.2322, 0.5298], ["Co", "2i", 0.1387, 0.6725, 0.2937], ["O", "2i", 0.0638, 0.0933, 0.7338], ["O", "2i", 0.2241, 0.5741, 0.1141], ["O", "2i", 0.2343, 0.5038, 0.5512], ["O", "2i", 0.438, 0.8711, 0.2309]], "relaxed_in": "r²SCAN+U (U = 2.3 eV on Co)", "starting_structure": "a calculated one from the Alexandria database"}, "ground_state": {"method": "r²SCAN+U", "program": "our DFT code", "energy_above_hull_meV_per_atom": 92, "magnetic_order": "antiferromagnetic"}, "notes_on_the_results": {"notes": ["The highest energy at which Ba 5p holds most of the states is −10.74 eV, and the next band begins 1.00 eV above that.", "The remaining notes are on the crystal's structure and ground state.", "The crystal's relaxation began in space group P2_1/m with 14 atoms in the primitive cell, and didn't keep that symmetry.", "The electrons with a U may settle in several states, and this is the lowest that a search found in this cell."]}, "run_times": {"this_property": ["Our DFT code, r²SCAN+U single point with density of states, 2 runs (28 atoms, 48 k-points, 432-point k-mesh for the density of states, spin-polarised): 2.9 min each on 16 vCPUs (AMD EPYC).", "Of these, the runs added for the analysis of the shells (methods run: r²SCAN+U) used 46 vCPU-minutes.", "Of these, the runs added for the analysis of the band edges (methods run: r²SCAN+U) used 47 vCPU-minutes.", "A calculation may also rest on runs that weren't added for it."]}}